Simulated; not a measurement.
{"formula": "LaIrSi3", "space_group": "I4mm", "property": "vacancy", "of": {"defect": "Ir vacancy", "charge": 0}, "method": {"name": "r²SCAN supercell, relaxed in a fixed cell", "program": "dft", "known_error": "In 25 pure metals the vacancy's energy was 0.3 eV from the measured one on average and up to 1.1 eV off; no alloy or metallic compound was checked, and of magnetic compounds only two oxides, whose O vacancies were 0.3 and 0.9 eV too high."}, "notes": ["It is in a supercell of 50 atoms that repeats every 9.6 Å.", "In the compound the chemical potential of Ir is at most its element's, and wherever it is lower, the vacancy costs less by as much.", "The values leave out spin–orbit coupling."], "structure": {"cell": {"a": 4.289, "c": 9.866}, "sites": [["La", "2a", 0, 0, 0], ["Ir", "2a", 0, 0, 0.3443], ["Si", "2a", 0, 0, 0.5861], ["Si", "4b", 0, 0.5, 0.2368]], "relaxed_in": "r²SCAN", "starting_structure": "a measured one from the Crystallography Open Database"}, "values": {"formation_energy_with_its_atom_put_in_its_element_eV": 4.07, "the_same_with_no_atom_moved_eV": 4.19, "element_as": "fcc Ir (space group Fm-3m)", "change_of_net_moment_muB": 0.0}, "ground_state": {"method": "r²SCAN", "program": "dft", "energy_above_hull_meV_per_atom": 0, "magnetic_order": "none"}, "notes_on_the_results": {"notes": ["Relaxing moves the nearest atoms: 5 Si by between 0.08 Å inwards and 0.19 Å outwards.", "A learned potential (PET-OMat) gave DFT its first guess, and found no other low minimum by pushing the atoms around this vacancy."]}, "run_times": {"this_property": ["The learned potential PET-OMat, relaxations of a supercell with a vacancy (49 atoms, 1 defect position): 32 s on 16 vCPUs (AMD EPYC).", "r²SCAN relaxation in a fixed cell, 2 runs (18 k-points): 33 s (50 atoms, 4 steps) and 35 s (49 atoms, 5 steps) on 16 vCPUs (AMD EPYC).", "r²SCAN single point, 4 runs (49 atoms): from 13 s (18 k-points) to 3.3 min (180 k-points) on 16 vCPUs (AMD EPYC), summing to 5.1 min.", "r²SCAN single point, 2 runs (5 atoms): 11 s (180 k-points) and 53 s (1,800 k-points) on 4 vCPUs (AMD EPYC).", "Together these used 1.9 vCPU-hours.", "Its runs, timed or not, include those on the perfect crystal, but not any shared ones behind its element's energy."]}}